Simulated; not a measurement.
{"formula": "Na2SrUS4", "space_group": "I-4m2", "property": "magnetic ground state among collinear orders", "method": {"name": "r²SCAN", "program": "dft", "known_error": "On compounds of Ce, Yb and the actinides in our tests, it told rightly whether a magnet has a net moment or is an antiferromagnet in 29 of 41, and gave moments to 30 of 43 that have no magnetic order."}, "notes": ["The moments are spins alone, and a site's is that within a sphere whose radius is about 0.4 of its atom's shortest bond.", "A label such as S2 counts that element's sites, in the structure's order.", "The values with spin–orbit coupling rest on a further run, with no atom moved and the spins started along c. All the others leave it out. A small change in an actinide's spin doesn't show that the coupling matters little.", "A partly filled 5f shell has several states in r²SCAN, and a calculation can end in one that is up to 0.1 eV per atom above the lowest, with another gap and another ranking of the magnetic orders.", "The moments on uranium are the spins alone, without the orbital moment, which opposes the spin and is usually as large or larger. The real moments on uranium, and their order, may be quite different, or they may vanish.", "r²SCAN puts the filled 5f levels of uranium too high and the empty ones too low, so the real gap may be much wider than r²SCAN's.", "With spin–orbit coupling a gap in r²SCAN is usually too narrow, so it needn't be nearer the real one than the gap without."], "caution": "Some of these results are doubtful; see the notes after them.", "values": {"magnetic_order": "ferromagnetic", "kind_of_order_is_decided_in_this_method": false, "net_moment_μB_per_formula_unit": 2.0, "magnetisation_T": 0.12, "site_moments_μB": {"U": 1.93, "S2": -0.06}, "with_spin_orbit": {"sizes_of_spin_moments_μB": {"U": 1.83}, "net_spin_moment_μB_per_formula_unit": 1.92}, "without_it_on_the_same_k_points": {"sizes_of_spin_moments_μB": {"U": 1.93}, "net_spin_moment_μB_per_formula_unit": 2.0}, "list_of_orders_from_another_structure_or_filling": [{"order": "spins opposed in half of the U–U pairs at 5.69 Å and half at 7.26 Å", "energy_meV_per_magnetic_atom": -241}, {"order": "spins opposed in 1/4 of the U–U pairs at 5.69 Å and 1/4 at 7.26 Å", "energy_meV_per_magnetic_atom": -148}, {"order": "parallel spins", "energy_meV_per_magnetic_atom": 0}, {"order": "spins opposed in none of the U–U pairs at 5.69 Å and all at 7.26 Å", "energy_meV_per_magnetic_atom": 1.9}, {"order": "spins opposed in all of the U–U pairs at 5.69 Å and half at 7.26 Å", "energy_meV_per_magnetic_atom": 216}]}, "structure": {"cell": {"a": 5.705, "c": 12.072}, "sites": [["Na", "2a", 0, 0, 0], ["Na", "2c", 0, 0.5, 0.25], ["Sr", "2b", 0, 0, 0.5], ["U", "2d", 0, 0.5, 0.75], ["S", "4e", 0, 0, 0.252], ["S", "4f", 0, 0.5, 0.5323]], "relaxed_in": "r²SCAN", "starting_structure": "a calculated one from the Alexandria database"}, "ground_state": {"method": "r²SCAN", "program": "dft", "energy_above_hull_meV_per_atom": 48}, "notes_on_the_results": {"notes": ["By their coarse meshes of k-points, the list's energies can be several meV off.", "The magnetic order is undecided, since an order that lay near or below parallel spins in rougher runs has no final run on this structure. The values are for the lowest that has one. The pairs that S bridges at over 140° are U–S–U at 5.71 Å (179°).", "This is the lowest state found from six collinear starts. The list's distances and energies, per U, are from rougher runs with fewer k-points, on the structure to which parallel spins first relaxed. With the two compared states relaxed and with the full k-points, the best other state lies 1.4 meV per U higher. The list leaves out the state without moments, which lies at +1223.", "Parallel spins gain 361 meV per U by a distortion that changes the crystal's symmetry, to which an opposed order led. Much of that gain may come from another filling of the f orbitals, and not from the atoms' moves.", "Another order, which lay 148 meV per U below parallel spins in the rougher runs, has no final run on this state's structure. So their lead may be smaller.", "The list is from before parallel spins gained 361 meV per U, so its differences hold much of that gain, and aren't couplings of the spins."]}}